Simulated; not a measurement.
{"material": "amorphous Ge₁₆Se₇₅S₉", "nominal_atomic_percent": {"Ge": 16.0, "S": 9.0, "Se": 75.0}, "how_its_cells_were_made": "A learned potential (a NEP) cooled 6 melts of about 100 atoms (starting temperature 1200 K) at 0.7 K/ps, under 0.3 GPa, and another, PET-MAD, annealed them. VASP, in r²SCAN+rVV10 without spin, then relaxed each glass's atoms and volume at 0 K. The melts were cooled under a load, which was chosen to bring six trial glasses near their measured densities. So fast a quench leaves more disorder than a real glass has, and the composition may really crystallise or unmix.", "cell": "Number 3 of 6. One cell's values scatter about the glass's.", "atoms_in_the_cell": {"Ge": 16, "S": 9, "Se": 75}, "structure": {"method": "A learned potential's quench, last relaxed in r²SCAN+rVV10 by our DFT code.", "cubic_cell_side_angstrom": 14.463, "positions_angstrom": {"Ge": [[5.71, 13.39, 0.67], [14.45, 5.55, 6.87], [13.77, 12.79, 14.18], [12.99, 4.6, 4.41], [3.3, 1.01, 7.98], [12.51, 9.98, 14.45], [5.53, 5.98, 13.85], [6.2, 5.2, 10.3], [8.32, 13.43, 3.18], [12.79, 1.43, 12.47], [3.19, 7.79, 1.55], [10.15, 10.79, 9.32], [7.33, 11.6, 11.06], [12.12, 13.93, 9.63], [3.2, 4.61, 8.17], [4.56, 13.49, 9.83]], "S": [[3.48, 6.3, 6.71], [8.5, 11.39, 7.9], [0.61, 5.36, 4.73], [3.35, 0.87, 10.21], [10.17, 14.3, 6.98], [8.77, 3.17, 9.29], [9.73, 8.24, 13.25], [9.56, 11.53, 11.34], [10.98, 2.02, 11.28]], "Se": [[14.06, 0.16, 10.86], [13.14, 8.65, 3.73], [12.06, 4.96, 2.23], [6.83, 4.23, 0.4], [6.82, 10.47, 9.02], [0.18, 9.78, 5.27], [12.29, 11.67, 8.81], [1.04, 0.9, 7.2], [4.65, 13.6, 7.45], [13.57, 3.42, 13.48], [3.56, 11.46, 10.62], [5.45, 1.12, 14.25], [12.14, 5.07, 6.6], [4.8, 11.69, 13.68], [9.76, 4.19, 13.2], [10.27, 2.85, 4.93], [6.92, 2.93, 10.49], [8.81, 5.43, 0.63], [10.13, 8.44, 9.45], [0.49, 6.14, 11.34], [14.09, 13.56, 4.48], [0.93, 3.91, 8.35], [8.37, 6.17, 3.94], [4.7, 3.05, 3.42], [0.57, 8.51, 11.91], [8.03, 12.91, 0.9], [3.27, 5.23, 13.44], [12.32, 0.15, 14.42], [5.44, 7.9, 0.78], [7.38, 6.14, 8.45], [13.39, 6.75, 9.73], [8.8, 2.62, 3.1], [9.6, 9.58, 4.76], [2.12, 10.82, 8.89], [3.16, 8.18, 3.89], [1.0, 13.14, 6.31], [4.81, 5.41, 3.41], [2.58, 9.11, 12.88], [2.79, 2.42, 4.62], [11.5, 7.15, 1.62], [13.33, 11.46, 1.65], [6.63, 13.85, 10.94], [11.17, 8.17, 11.58], [6.33, 5.97, 5.11], [8.0, 4.08, 7.46], [13.22, 7.72, 14.46], [13.19, 11.18, 12.52], [2.4, 5.57, 1.14], [3.48, 9.94, 7.17], [1.97, 9.6, 0.66], [11.89, 4.91, 12.64], [1.86, 1.03, 13.54], [7.35, 0.99, 3.94], [11.42, 8.21, 5.26], [0.98, 14.28, 2.72], [10.68, 13.47, 3.43], [4.52, 7.96, 7.79], [12.44, 2.26, 4.16], [7.21, 11.93, 4.69], [1.93, 10.24, 3.84], [4.39, 13.15, 2.65], [3.82, 5.29, 10.34], [10.77, 12.66, 5.64], [11.98, 0.87, 7.69], [5.54, 11.17, 3.23], [8.47, 8.32, 3.07], [3.38, 1.61, 0.8], [10.11, 10.04, 0.05], [4.55, 2.9, 7.26], [10.26, 14.38, 11.05], [6.69, 6.83, 11.95], [1.61, 13.18, 13.64], [1.07, 2.16, 2.97], [0.19, 7.66, 7.94], [6.65, 10.45, 13.03]]}}, "density": {"method": "The volume that VASP's r²SCAN+rVV10 gave after the learned potential's quench.", "known_error": "It was about 4% under the measured density in 32 chalcogenide glasses and films.", "g_per_cm3": 4.05}, "thermal_conductivity": {"method": "Calculated by the harmonic theory of Allen and Feldman, in r²SCAN+rVV10 without spin, by our plane-wave PAW DFT code. That relaxed the cell's atoms again at its volume, to 0.003 eV/Å, and found its force constants by perturbation theory, at 300 eV and Γ. They were interpolated to 4×4×4 wavevectors, with the long-ranged forces of the Born charges. A mode's diffusivity sums its couplings to the others by the heat flux, and we gave that sum's delta function a Gaussian's standard deviation of 0.4 meV, which is four spacings of the lower half of the modes. The modes have Bose–Einstein statistics, and the structure is frozen at every temperature. Anharmonicity, the long free paths of sound waves, any electrons' heat and a film's interfaces are left out.", "known_error": "It usually reads low, and it failed its check on changes. For about 35 chalcogenide glasses and films at room temperature, it gave a median of about 0.75 of the measured value, and 0.6 to 1.15 for eight in ten. Most bulk selenides read about 0.7, as did Ge₂Sb₂Te₅, the best-measured film, while one laboratory's films and two Te-rich glasses mostly read high. It followed the changes among bulk Ge–Ga–Se glasses, but among like tellurides it did worse than assuming none. Other temperatures are unchecked, and many such glasses soften or crystallise below 600 K.", "at_300_k_w_per_m_k": 0.145, "along_x_y_and_z_at_300_k_w_per_m_k": [0.139, 0.151, 0.144], "by_temperature_w_per_m_k": {"100 K": 0.133, "150 K": 0.139, "200 K": 0.142, "250 K": 0.144, "300 K": 0.145, "400 K": 0.146, "500 K": 0.146, "600 K": 0.146}}, "dielectric_response": {"method": "Perturbation theory in r²SCAN+rVV10 by our DFT code, on one shifted k-point, with the ions' part from the harmonic modes at Γ. One soft mode can dominate that part in a cell.", "known_error": "These weren't checked against measurements, and defect levels in a quenched cell's gap can inflate them. In 99 chalcogenide cells the electronic constant was a median 6% above that of a method in VASP, and the static one 9%.", "electronic_dielectric_constant": 6.46, "static_dielectric_constant": 7.91, "mean_born_charges_e": {"Ge": 2.37, "S": -0.87, "Se": -0.4}}, "run_times": ["r²SCAN+rVV10 relaxation, perturbation theory with a field and Allen–Feldman sums in our DFT code (100 atoms): 1,008 s on 16 vCPUs (AMD EPYC)."]}